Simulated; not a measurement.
{"formula": "CaCoNp2N4", "space_group": "Cmcm", "property": "magnetic ground state among collinear orders", "method": {"name": "r²SCAN", "program": "dft", "known_error": "On compounds of Ce, Yb and the actinides in our tests, it told rightly whether a magnet has a net moment or is an antiferromagnet in 29 of 41, and gave moments to 30 of 43 that have no magnetic order."}, "notes": ["The moments are spins alone, and a site's is that within a sphere whose radius is about 0.4 of its atom's shortest bond.", "A label such as N1 counts that element's sites, in the structure's order.", "The values with spin–orbit coupling rest on a further run, with no atom moved and the spins started along c. All the others leave it out. A small change in an actinide's spin doesn't show that the coupling matters little.", "The polarisation is averaged over about 0.1 eV.", "A partly filled 5f shell has several states in r²SCAN, and a calculation can end in one that is up to 0.1 eV per atom above the lowest, with another gap and another ranking of the magnetic orders. In our tests, r²SCAN's volumes for metals with moments on uranium, plutonium or americium ran from 6% too small to 15% too large.", "The moments on neptunium are the spins alone, without the orbital moment, which opposes the spin and is usually as large or larger. The real moments on neptunium, and their order, may be quite different, and in many such metals they vanish.", "The fillings of the 5f orbitals in these states weren't compared, so some of the difference between them may not be a coupling of the spins.", "r²SCAN can give a metal moments that are too large, or that the real one lacks, and can choose the wrong order.", "r²SCAN puts the magnetic metals Cr, Fe and Co too low in energy beside many of their compounds, so this crystal's energy above the hull may be too high."], "caution": "Some of these results are doubtful; see the notes after them.", "structure": {"cell": {"a": 3.489, "b": 11.358, "c": 11.378}, "sites": [["Ca", "4c", 0, 0.0924, 0.25], ["Co", "4c", 0, 0.8304, 0.25], ["Np", "8f", 0, 0.3696, 0.0581], ["N", "4a", 0, 0, 0], ["N", "4c", 0, 0.4359, 0.25], ["N", "8f", 0, 0.2597, 0.6073]], "relaxed_in": "r²SCAN", "starting_structure": "a calculated one from the Alexandria database"}, "values": {"magnetic_order": "ferrimagnetic", "kind_of_order_is_decided_in_this_method": true, "net_moment_μB_per_formula_unit": 3.0, "magnetisation_T": 0.31, "site_moments_μB": {"Co": -1.87, "Np": 2.33, "N1": -0.2, "N2": -0.18, "N3": -0.17}, "spin_polarisation_at_fermi_level_percent": 100, "whole_band_gap_of_the_insulating_spin_eV": 1.97, "with_spin_orbit": {"sizes_of_spin_moments_μB": {"Co": 1.83, "Np": 2.16, "N": 0.17}, "net_spin_moment_μB_per_formula_unit": 2.74}, "without_it_on_the_same_k_points": {"sizes_of_spin_moments_μB": {"Co": 1.87, "Np": 2.33, "N": 0.18}, "net_spin_moment_μB_per_formula_unit": 3.0}, "list_of_orders": [{"order": "the ground state's order (spins opposed in all of the Co–Np pairs at 2.87 Å, none of the Np–Np pairs at 3.49 Å, all of the Co–Np pairs at 4.14 Å and none of the Np–Np pairs at 4.79 Å)", "energy_meV_per_magnetic_atom": -22}, {"order": "spins opposed in half of the Co–Np pairs at 2.87 Å, half of the Np–Np pairs at 3.49 Å, none of the Co–Np pairs at 4.14 Å and all of the Np–Np pairs at 4.79 Å", "energy_meV_per_magnetic_atom": -19.4}, {"order": "spins opposed in half of the Co–Np pairs at 2.87 Å, half of the Np–Np pairs at 3.49 Å, none of the Co–Np pairs at 4.14 Å and none of the Np–Np pairs at 4.79 Å", "energy_meV_per_magnetic_atom": -10.7}, {"order": "parallel spins (1.5 μB on Co)", "energy_meV_per_magnetic_atom": 0}]}, "ground_state": {"method": "r²SCAN", "program": "dft", "energy_above_hull_meV_per_atom": 116}, "notes_on_the_results": {"notes": ["By their coarse meshes of k-points, the list's energies can be several meV off.", "Spins are opposed in all of the Co–Np pairs at 2.83 Å and in none of the Np–Np pairs at 3.24 Å. The pairs that N bridges at over 140° are Co–N–Np at 4.18 Å (179°), all opposed; and Np–N–Np at 4.37 Å (142°) and 4.76 Å (180°), all parallel.", "This is the lowest state found from 28 collinear starts. The list's distances and energies, per Co or Np atom, are from rougher runs with fewer k-points, on the structure relaxed from parallel spins. With the two compared states relaxed and with the full k-points, this state lies 37 meV per Co or Np atom below parallel spins. The list leaves out further states, from −10.2 up.", "It is a half-metal, with its gap in the minority spin. DFT can miss strong correlation in the 5f bands of neptunium, so the real states at the Fermi level may be quite different.", "Without a U, r²SCAN may turn an insulating nitride with moments into a metal: in our tests HSE06 opened a gap of over 0.3 eV in 12 of 40 such metals.", "Spin–orbit coupling takes the ground state's density of states at the Fermi level from 0.41 to 0.55 per eV per atom."]}}